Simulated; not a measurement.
{"formula": "Sr3OsO6", "space_group": "P-1", "property": "band gap", "method": {"name": "HSE06, without phonons or spin–orbit coupling", "program": "dft", "known_error": "In our one test on a magnet of a 4d or 5d metal HSE06's gap was about 2 eV wider than the measured one, and in 44 magnetic insulators of 3d metals it missed by 0.7 eV on average."}, "notes": ["Whether the gap is direct is judged in the zone of the magnetic cell, which is twice as large as the crystal's primitive cell and folds its bands.", "HSE06 with spin–orbit coupling isn't set up here for magnets.", "Spin–orbit coupling, which is left out, may change this gap.", "The remaining notes are on the crystal's structure and ground state.", "Without a U, r²SCAN can turn an insulating oxide or halide with moments into a metal.", "The magnetic orders were compared without spin–orbit coupling, which is strong on Os, and can change which is lowest.", "r²SCAN can give a metal moments that are too large, or that the real one lacks, and can choose the wrong order."], "caution": "Some of these results are doubtful; see the notes after them.", "values": {"band_gap_eV": 1.04, "gap_type": "indirect", "least_direct_gap_eV": 1.08, "band_gap_with_spin_orbit_eV": null}, "structure": {"cell": {"a": 5.825, "b": 5.846, "c": 5.914, "alpha": 90.05, "beta": 118.63, "gamma": 119.01}, "sites": [["Sr", "1a", 0, 0, 0], ["Sr", "2i", 0.4953, 0.2598, 0.7248], ["Os", "1g", 0, 0.5, 0.5], ["O", "2i", 0.0238, 0.7999, 0.362], ["O", "2i", 0.0687, 0.6798, 0.816], ["O", "2i", 0.4542, 0.6741, 0.6787]], "relaxed_in": "r²SCAN", "starting_structure": "a calculated one from the Open Quantum Materials Database"}, "ground_state": {"method": "r²SCAN", "program": "dft", "energy_above_hull_meV_per_atom": 30, "band_gap_eV": 0.0, "band_gap_with_spin_orbit_eV": 0.0, "magnetic_order": "antiferromagnetic"}, "notes_on_the_results": {"notes": ["HSE06 can hold up moments and open a false gap in a compound of a 4d or 5d metal that is really a metal, as many ruthenates and molybdates are.", "The structure was relaxed as a metal's, since r²SCAN leaves it no gap.", "The remaining notes are on the crystal's structure and ground state.", "The crystal lies 30 meV per atom above another structure of this formula, one built by analogy with a form of Sr₃TeO₆, in space group P-1 too but with its atoms arranged differently.", "Spin–orbit coupling takes the ground state's density of states at the Fermi level from 0.20 to 0.01 per eV per atom."]}, "run_times": {"this_property": ["HSE06 single point with band energies (20 atoms, 60 k-points, bands at 7 k-points, spin-polarised): 76 s on 32 vCPUs (AMD EPYC)."]}}